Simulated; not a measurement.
{"formula": "Au3SnP7", "space_group": "P2_1/m", "property": "point defect", "of": {"defect": "S on P's site", "site": ["P", "4f", 0.2812, 0.0917, 0.195]}, "method": {"name": "DD-RSH-CAM supercell at one k-point, with the atoms held where r²SCAN left them after a search in PBEsol, and corrected for its size", "program": "VASP 6.6.1, with our DFT code for the band gap and the permittivities, and pydefect 0.10.1 for the correction", "known_error": "Seventeen donors' levels were 0.19 eV from measured ones on average, but the six deeper than 0.1 eV were 0.4 off and the worst 1.7."}, "notes": ["Only the nearest neighbours are listed, so longer bonds may be left out.", "A shallow level's depth isn't the hybrid's own, since the model takes its mass and permittivity from the study in r²SCAN."], "caution": "Some of these results are doubtful; see the notes after them.", "values": {"host_band_gap_eV": 0.39, "stable_charges": [1, 0], "transition_levels": [{"charges": "+1/0", "above_valence_band_eV": 0.38, "below_conduction_band_eV": 0.01, "kind": "shallow donor"}]}, "structure": {"cell": {"a": 6.331, "b": 11.06, "c": 6.449, "beta": 108.72}, "sites": [["Au", "2e", 0.0715, 0.25, 0.3157], ["Au", "4f", 0.3146, 0.6, 0.6881], ["Sn", "2e", 0.69, 0.25, 0.9585], ["P", "2e", 0.2635, 0.25, 0.7146], ["P", "4f", 0.1653, 0.0788, 0.8337], ["P", "4f", 0.2004, 0.5882, 0.2908], ["P", "4f", 0.2812, 0.0917, 0.195]], "relaxed_in": "r²SCAN", "starting_structure": "a calculated one from the Materials Project"}, "ground_state": {"method": "r²SCAN", "program": "our DFT code", "energy_above_hull_meV_per_atom": 0, "magnetic_order": "none"}, "notes_on_the_results": {"notes": ["Those differ slightly, which adds to the error of any difference between the runs, and can by itself fail a check.", "Charges from +1 to −1 were calculated, in a supercell of 66 atoms whose images lie 10.4 Å apart. There, at one mean-value k-point, away from Γ, VASP relaxed 14 defect structures with PBEsol, and then, with r²SCAN, the best at each charge that the defect held. A relaxation stops, often at its first step in the second functional, once it is predicted to gain under 4 meV more in the first or 8 meV in the second, and that gain is counted. One that runs out of steps may have up to 50 meV left. The size correction (after Kumagai and Oba) uses a static permittivity of 16.7 to 19.2 by axis, from our DFT code's perturbation theory with r²SCAN. That functional gives this crystal a direct gap of only 0.41 eV, so the permittivity is a rough one, from a coarse k-mesh that avoids the points of high symmetry. Of three sites it is on the one that is lowest at a charge of +1, by 0.06 and 0.28 eV in PBEsol. Its other charges were started only there, and on another site its levels may differ. Of the four sites that P has, only three were calculated.", "VASP then ran DD-RSH-CAM on three of the defect's structures and on the perfect cell, with the atoms held. Those are the states that were stable in r²SCAN or might become so, and the hybrid hasn't tested any other charge. The valence-band top is the perfect cell's highest level, moved by r²SCAN's step from its k-point to the true top, and the gap of 0.4 eV is DD-RSH-CAM's by our DFT code. These values leave out spin–orbit coupling, which widens the ground state's gap by 0.02 eV. DD-RSH-CAM's share of exact exchange falls from 100% at short range to 5% at long range, which is the inverse of the crystal's electronic permittivity, and is half way between at 0.4 Å. Where a band edge is made of d levels whose shell isn't full, DD-RSH-CAM's gap can be far too wide: by 1 to 3 eV in the monoxides from MnO to NiO (Liu et al., 2020, J. Phys.: Condens. Matter 32, 015502). In our tests it is 0.7 eV too wide in TiO₂, whose shell is empty, and in LiCoO₂, whose cobalt has no moment, it is 6.5 eV where HSE06 gives 4.2.", "As the Fermi level rises through the gap, the defect's charge goes from +1 to 0. (+1/0) is shallow: no deeper state of its electron was found, and a hydrogen-like model with a calculated band mass of 0.27 free-electron masses binds it by roughly 0.012 eV. No negative state was found to be stable in the gap (though the crossing (+1/−1) lies only 0.27 eV inside the conduction band).", "Counting from the valence-band top, the study from r²SCAN's energies, in HSE06's gap of 0.5 eV, has (+1/0) shallow, about 0.012 eV from the conduction-band bottom by a hydrogen-like model.", "At a charge of +1, it has 2 P at 2.14 to 2.20 Å, where P had 2 P at 2.20 Å and 2 Au at 2.43 to 2.47 Å (of which 2 Au are now 2.70 Å away).", "In DD-RSH-CAM some of the charge is in a band at a charge of 0, so that state is left out.", "These further numbers aren't settled. A state at a charge of 0 isn't counted, since some of the charge is in a band. If it is counted, then by DD-RSH-CAM's own states, at +1, 0 and −1, (+1/0) lies 0.21 eV inside the conduction band. The energy of so spread an electron depends on the cell. At its one k-point, the perfect crystal's lowest empty level lies 0.47 eV above the conduction-band bottom, and the electron gains up to 0.09 eV by exchange with itself.", "The remaining notes are on the crystal's structure and ground state.", "In r²SCAN, a gap as narrow as this crystal's is often half the real one, or less."]}, "run_times": {"this_property": ["Our DFT code, r²SCAN DFPT permittivity and Born charges with their ground state (22 atoms, 108 k-points, further k-points of its own for the field's response): 4.4 min on 16 vCPUs (AMD EPYC).", "Our DFT code, RPA@r²SCAN dielectric matrix at one q-point with its ground state (22 atoms, 3 k-points, 1,784 empty bands, 150 eV screening cutoff): 61 s on 16 vCPUs (AMD EPYC).", "Our DFT code, DD-RSH-CAM single point (22 atoms, 40 k-points): 2.5 min on 32 vCPUs (AMD EPYC).", "Our DFT code, DD-RSH-CAM's screened stand-in single point with band energies, 3 runs (22 atoms, 40 k-points): from 2.8 min (bands at 9 k-points) to 3.2 min (bands at 4 k-points) on 32 vCPUs (AMD EPYC), summing to 9.1 min.", "Our DFT code, r²SCAN single point (22 atoms, 24 k-points): 18 s on 4 vCPUs (AMD EPYC).", "Our DFT code, HSE06 single point with band energies, 3 runs (22 atoms, 40 k-points): from 3.0 min (bands at 4 k-points) to 4.3 min (bands at 10 k-points) on 32 vCPUs (AMD EPYC), summing to 12 min.", "Our DFT code, r²SCAN single point with band energies (22 atoms, 48 k-points, bands at 4 k-points): 10 s on 16 vCPUs (AMD EPYC).", "Our DFT code, r²SCAN DFPT permittivity and Born charges with their ground state (22 atoms, 18 k-points): 3.5 min on 16 vCPUs (AMD EPYC).", "Our DFT code, r²SCAN DFPT Γ-point phonons with their ground state (22 atoms, 18 k-points): 26 min on 16 vCPUs (AMD EPYC).", "pydefect, finite-size charge corrections, 15 runs: 2 s each on 4 vCPUs, summing to 30 s.", "Its runs, timed or not, include those on the perfect crystal, and the semilocal search for the defect's structures."]}}